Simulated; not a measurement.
{"material": "amorphous Sc₀.₈Si₀.₂O₁.₆ on Ge", "family": "amorphous insulators on silicon, germanium and other cubic channels", "design": {"channel": "Ge", "host": "Sc", "guest": "Si", "share": 0.2, "nitrogen": 0}, "what": "one periodic stack of amorphous Sc₀.₈Si₀.₂O₁.₆ and Ge(001), with two interfaces", "formula": "Sc40Ge88O96Si10", "method": "A stack is periodic, with two abrupt interfaces on Ge(001), and has no native oxide, interlayer, hydrogen or fixed charge. The insulator has just enough extra anions to take the electrons of the faces' cut bonds. The insulator was melted and quenched between the faces by the learned potential PET-MAD, with every mass set to 25 u, under restraints that keep the channel whole, its back bonds free of anions, the anions apart and the film unpolarised. Then r²SCAN relaxed it for up to about eight steps at one k-point, with the channel's inner planes held, and lined up the two sides by the potentials at their atoms. The insulator's edges are medians over 6 cells of the glass alone, which PET-MAD quenched and r²SCAN relaxed. They are from PBE0 with 1/ε∞ of exact exchange, in one snapshot of PET-MAD's zero-point and 300 K vibrations. The channel's edges are HSE06's at r²SCAN's lattice, with the valence edge raised as spin–orbit coupling raises r²SCAN's. The code is our DFT code, but for the channel's lattice and spin–orbit shift and the glass's ε∞, which are VASP's.", "check_against_measurements": {"summary": "This method failed its check, against internal photoemission from one group on 12 channels and photoemission from seven groups on silicon. Between channels, a change in the insulator's conduction edge over the channel's valence edge was 0.68 eV off (root mean square), where 0.5 was allowed and predicting no change gives 0.70. A change of insulator was 0.69 eV off for electrons, against 0.64, and 0.87 for holes, against 0.92. Without silica, both were about twice as far off as predicting no change. Against internal photoemission, the conduction edges of insulators other than silica lay 0.5 eV too low on silicon, on average, and 0.5 eV too high on germanium. Barriers for holes were 0.7 eV too high on average, and Al₂O₃'s and HfO₂'s on silicon 0.9 to 2.3 eV too high. Nine of the alloy channels weren't compared, SiGe among them. The channel's gap, which the barrier for electrons subtracts, is unchecked, as are the density, the permittivity and the bonds.", "properties": {}}, "caveats": ["The potential feels no long-range field, and it sets where the ions near the interface end up, and so the interface's dipole. Melting eight pairs again in r²SCAN moved their mean barriers by up to 0.7 eV, and the standard errors leave that out.", "A stack has a gap if r²SCAN gives it over 0.3 eV at its one k-point. The others are averaged in, and the mean is unsound if they are the majority.", "By our own rule, a cell is partly crystallised if its cations' strongest Bragg peak is over half a perfect crystal's. Glassy ones have 0.15 to 0.4 of it, and some lie between.", "The hybrid's gaps of these glasses can miss those of real films by about 2 eV either way. Silica's is 9.9 eV against a measured 8.9 (Afanas'ev and Stesmans, 2000)."], "this_stack": {"electron_barrier_ev": 3.335, "hole_barrier_ev": 2.534, "r2scan_gap_at_one_k_point_ev": 0.234}, "mean_of_all_stacks": {"electron_barrier_ev": 3.012, "hole_barrier_ev": 2.857, "percent_with_a_gap": 80.0}, "partly_crystallised": false, "strongest_bragg_peak_of_the_cations": 0.16, "mean_atom_of_the_channel_faces": {"bonds_to_insulator_anions": 2.062, "bonds_to_insulator_cations": 0.062, "bonds_along_the_face": 0.0, "share_with_under_four_bonds": 0.125}, "largest_force_left_ev_angstrom": 0.282, "quench_ps": 14.4, "structure_from_learned_potential": {"lattice_angstrom": [[11.361, 0.0, 0.0], [0.0, 11.361, 0.0], [0.0, 0.0, 32.118]], "sites_fractional": [["Ge", 0.9885, 0.9795, 0.4429], ["Ge", 0.236, 0.233, 0.4618], ["Ge", 0.9945, 0.5016, 0.4381], ["Ge", 0.286, 0.7816, 0.4446], ["Ge", 0.4853, 0.9965, 0.4352], ["Ge", 0.7884, 0.276, 0.448], ["Ge", 0.529, 0.5124, 0.4428], ["Ge", 0.7549, 0.7625, 0.4513], ["Ge", 0.1427, 0.3707, 0.4037], ["Ge", 0.3594, 0.1384, 0.3998], ["Ge", 0.1344, 0.8761, 0.3988], ["Ge", 0.3811, 0.6275, 0.4007], ["Ge", 0.636, 0.3676, 0.4], ["Ge", 0.8823, 0.1287, 0.4005], ["Ge", 0.6297, 0.8743, 0.3995], ["Ge", 0.8684, 0.6367, 0.3994], ["Ge", 0.008, 0.2552, 0.3563], ["Ge", 0.2514, 0.0047, 0.354], ["Ge", 0.0027, 0.7524, 0.3554], ["Ge", 0.2526, 0.5021, 0.3563], ["Ge", 0.4999, 0.2487, 0.356], ["Ge", 0.7529, 0.0036, 0.3559], ["Ge", 0.5054, 0.7495, 0.3548], ["Ge", 0.7509, 0.5024, 0.355], ["Ge", 0.125, 0.125, 0.3095], ["Ge", 0.375, 0.375, 0.3095], ["Ge", 0.125, 0.625, 0.3095], ["Ge", 0.375, 0.875, 0.3095], ["Ge", 0.625, 0.125, 0.3095], ["Ge", 0.875, 0.375, 0.3095], ["Ge", 0.625, 0.625, 0.3095], ["Ge", 0.875, 0.875, 0.3095], ["Ge", 0.0, 0.0, 0.2653], ["Ge", 0.25, 0.25, 0.2653], ["Ge", 0.0, 0.5, 0.2653], ["Ge", 0.25, 0.75, 0.2653], ["Ge", 0.5, 0.0, 0.2653], ["Ge", 0.75, 0.25, 0.2653], ["Ge", 0.5, 0.5, 0.2653], ["Ge", 0.75, 0.75, 0.2653], ["Ge", 0.125, 0.375, 0.2211], ["Ge", 0.375, 0.125, 0.2211], ["Ge", 0.125, 0.875, 0.2211], ["Ge", 0.375, 0.625, 0.2211], ["Ge", 0.625, 0.375, 0.2211], ["Ge", 0.875, 0.125, 0.2211], ["Ge", 0.625, 0.875, 0.2211], ["Ge", 0.875, 0.625, 0.2211], ["Ge", 0.0, 0.25, 0.1769], ["Ge", 0.25, 0.0, 0.1769], ["Ge", 0.0, 0.75, 0.1769], ["Ge", 0.25, 0.5, 0.1769], ["Ge", 0.5, 0.25, 0.1769], ["Ge", 0.75, 0.0, 0.1769], ["Ge", 0.5, 0.75, 0.1769], ["Ge", 0.75, 0.5, 0.1769], ["Ge", 0.125, 0.125, 0.1326], ["Ge", 0.375, 0.375, 0.1326], ["Ge", 0.125, 0.625, 0.1326], ["Ge", 0.375, 0.875, 0.1326], ["Ge", 0.625, 0.125, 0.1326], ["Ge", 0.875, 0.375, 0.1326], ["Ge", 0.625, 0.625, 0.1326], ["Ge", 0.875, 0.875, 0.1326], ["Ge", 0.9997, 0.0057, 0.0882], ["Ge", 0.2462, 0.251, 0.0873], ["Ge", 0.0005, 0.504, 0.0865], ["Ge", 0.2483, 0.7499, 0.0875], ["Ge", 0.5008, 0.0018, 0.0853], ["Ge", 0.742, 0.255, 0.0896], ["Ge", 0.4948, 0.508, 0.087], ["Ge", 0.7474, 0.7547, 0.0864], ["Ge", 0.1249, 0.3772, 0.042], ["Ge", 0.3613, 0.1194, 0.042], ["Ge", 0.1204, 0.8746, 0.045], ["Ge", 0.3799, 0.6431, 0.0395], ["Ge", 0.6015, 0.3619, 0.0455], ["Ge", 0.8697, 0.1325, 0.047], ["Ge", 0.6234, 0.8756, 0.0382], ["Ge", 0.8738, 0.6311, 0.0424], ["Ge", 0.9691, 0.2734, 0.0013], ["Ge", 0.2586, 0.968, 0.9951], ["Ge", 0.9815, 0.7787, 0.9978], ["Ge", 0.2701, 0.4871, 0.9984], ["Ge", 0.4547, 0.2474, 0.9885], ["Ge", 0.7766, 0.9954, 0.9973], ["Ge", 0.4938, 0.7725, 0.9861], ["Ge", 0.7471, 0.4832, 0.0077], ["O", 0.6127, 0.2133, 0.8104], ["O", 0.3782, 0.8686, 0.5801], ["O", 0.0823, 0.3623, 0.5368], ["O", 0.6281, 0.7477, 0.8781], ["O", 0.0673, 0.8143, 0.5527], ["O", 0.3671, 0.3119, 0.7944], ["O", 0.559, 0.9392, 0.8285], ["O", 0.0001, 0.1917, 0.9577], ["O", 0.0115, 0.9825, 0.7764], ["O", 0.7742, 0.9904, 0.5386], ["O", 0.6566, 0.7166, 0.7901], ["Sc", 0.6139, 0.4904, 0.6726], ["Sc", 0.1651, 0.0004, 0.748], ["O", 0.8431, 0.7759, 0.7495], ["O", 0.7615, 0.5651, 0.6463], ["Sc", 0.4051, 0.6793, 0.5996], ["O", 0.5777, 0.313, 0.6396], ["Sc", 0.5874, 0.3514, 0.7604], ["O", 0.8762, 0.8847, 0.9792], ["Si", 0.4427, 0.3536, 0.5201], ["O", 0.4418, 0.8708, 0.8961], ["O", 0.9813, 0.3729, 0.8948], ["O", 0.5208, 0.248, 0.539], ["Sc", 0.1072, 0.5155, 0.8963], ["O", 0.2409, 0.6135, 0.5765], ["Sc", 0.2107, 0.2779, 0.767], ["O", 0.2248, 0.9809, 0.9421], ["Sc", 0.6243, 0.9466, 0.68], ["Sc", 0.9209, 0.9066, 0.5261], ["O", 0.3774, 0.1993, 0.9433], ["O", 0.6859, 0.3381, 0.7065], ["O", 0.832, 0.8058, 0.5905], ["Sc", 0.8371, 0.4527, 0.9192], ["Sc", 0.643, 0.1186, 0.5207], ["O", 0.6374, 0.9051, 0.7427], ["O", 0.3907, 0.8899, 0.4608], ["O", 0.4548, 0.5744, 0.6455], ["O", 0.0462, 0.281, 0.7829], ["O", 0.7517, 0.278, 0.9063], ["O", 0.4407, 0.532, 0.8963], ["Si", 0.198, 0.0518, 0.848], ["Sc", 0.1962, 0.4094, 0.579], ["O", 0.0068, 0.5655, 0.5765], ["O", 0.3581, 0.3331, 0.6639], ["O", 0.1959, 0.1064, 0.8007], ["O", 0.2746, 0.5721, 0.7919], ["O", 0.1483, 0.9248, 0.6909], ["Si", 0.727, 0.8313, 0.7725], ["O", 0.6971, 0.5407, 0.9599], ["Si", 0.618, 0.2358, 0.6797], ["O", 0.0755, 0.1436, 0.6771], ["Sc", 0.6447, 0.5988, 0.5231], ["O", 0.5485, 0.9848, 0.5488], ["Sc", 0.6693, 0.8566, 0.5614], ["Sc", 0.6962, 0.064, 0.8354], ["O", 0.4416, 0.7429, 0.7283], ["O", 0.2322, 0.7182, 0.4891], ["O", 0.9578, 0.9562, 0.6422], ["Sc", 0.9593, 0.8207, 0.8014], ["O", 0.582, 0.0754, 0.4664], ["O", 0.2554, 0.7626, 0.6362], ["Sc", 0.2871, 0.7934, 0.7012], ["O", 0.595, 0.1022, 0.8929], ["Si", 0.4147, 0.107, 0.7268], ["Sc", 0.6456, 0.3776, 0.847], ["Sc", 0.1219, 0.659, 0.5314], ["O", 0.4086, 0.9136, 0.9834], ["O", 0.2034, 0.6347, 0.6994], ["Si", 0.519, 0.8259, 0.8569], ["Sc", 0.1884, 0.2828, 0.6651], ["Sc", 0.833, 0.6602, 0.6971], ["O", 0.2788, 0.8733, 0.7616], ["O", 0.5634, 0.6944, 0.5645], ["O", 0.0239, 0.0167, 0.4939], ["O", 0.1606, 0.0139, 0.6143], ["O", 0.773, 0.832, 0.6696], ["Sc", 0.5844, 0.6028, 0.9126], ["Sc", 0.2426, 0.7372, 0.816], ["Si", 0.0856, 0.0154, 0.6568], ["Sc", 0.9476, 0.2045, 0.8984], ["O", 0.0179, 0.5678, 0.4882], ["O", 0.9605, 0.7152, 0.6475], ["Sc", 0.1014, 0.817, 0.8983], ["Si", 0.6706, 0.1742, 0.9279], ["O", 0.1664, 0.6741, 0.8712], ["Sc", 0.3379, 0.4871, 0.6894], ["Sc", 0.5292, 0.6214, 0.7612], ["O", 0.4332, 0.0915, 0.6114], ["Sc", 0.8042, 0.5592, 0.7775], ["O", 0.4001, 0.3994, 0.982], ["O", 0.0762, 0.755, 0.9569], ["O", 0.7131, 0.5182, 0.8788], ["O", 0.3734, 0.4021, 0.5608], ["Sc", 0.4156, 0.265, 0.6084], ["Si", 0.8829, 0.8382, 0.6379], ["Sc", 0.4632, 0.8909, 0.77], ["Si", 0.4748, 0.9701, 0.5921], ["O", 0.2104, 0.4903, 0.948], ["Sc", 0.3926, 0.0222, 0.919], ["O", 0.9509, 0.8292, 0.8682], ["O", 0.4885, 0.4743, 0.7234], ["O", 0.6344, 0.621, 0.4581], ["O", 0.19, 0.9088, 0.85], ["Sc", 0.3567, 0.3798, 0.9136], ["O", 0.1995, 0.4043, 0.7236], ["O", 0.8518, 0.1396, 0.8462], ["O", 0.233, 0.2584, 0.6055], ["O", 0.8877, 0.863, 0.4614], ["O", 0.08, 0.1144, 0.8671], ["O", 0.9323, 0.5958, 0.9094], ["O", 0.4758, 0.3239, 0.8684], ["O", 0.2777, 0.151, 0.7221], ["O", 0.8917, 0.3949, 0.4615], ["Sc", 0.4426, 0.1865, 0.8289], ["Sc", 0.2065, 0.8741, 0.5883], ["Sc", 0.1301, 0.6268, 0.6348], ["O", 0.6871, 0.5862, 0.7245], ["O", 0.7386, 0.4051, 0.7938], ["O", 0.8656, 0.3902, 0.9838], ["O", 0.5106, 0.2114, 0.716], ["O", 0.5204, 0.4662, 0.4989], ["O", 0.3577, 0.3229, 0.4804], ["O", 0.9401, 0.5605, 0.7339], ["O", 0.4325, 0.76, 0.8215], ["O", 0.0961, 0.7243, 0.7809], ["Sc", 0.9413, 0.4441, 0.5275], ["O", 0.7407, 0.756, 0.5076], ["Sc", 0.9927, 0.1372, 0.8075], ["O", 0.2372, 0.4138, 0.8701], ["O", 0.7839, 0.9152, 0.8084], ["Sc", 0.3702, 0.4656, 0.8298], ["O", 0.7816, 0.5224, 0.5494], ["O", 0.5357, 0.4839, 0.8057], ["Sc", 0.8489, 0.6163, 0.597], ["O", 0.4459, 0.9844, 0.7024], ["O", 0.1591, 0.4593, 0.6403], ["O", 0.7581, 0.0752, 0.9498], ["O", 0.6741, 0.1087, 0.6719], ["Sc", 0.8302, 0.6986, 0.8738], ["O", 0.3243, 0.0942, 0.8669], ["O", 0.434, 0.0715, 0.7754], ["O", 0.5992, 0.2344, 0.9667], ["O", 0.7585, 0.241, 0.4988], ["O", 0.5752, 0.8991, 0.6202], ["Sc", 0.1177, 0.567, 0.7494], ["O", 0.8837, 0.6507, 0.8209]]}, "structure_after_r2scan": {"lattice_angstrom": [[11.361, 0.0, 0.0], [0.0, 11.361, 0.0], [0.0, 0.0, 32.118]], "sites_fractional": [["Ge", 0.9824, 0.9755, 0.4431], ["Ge", 0.1727, 0.2545, 0.4907], ["Ge", 0.9893, 0.4924, 0.4353], ["Ge", 0.2811, 0.7793, 0.4438], ["Ge", 0.4754, 0.9984, 0.4364], ["Ge", 0.7795, 0.2684, 0.4468], ["Ge", 0.5204, 0.5079, 0.4392], ["Ge", 0.7478, 0.759, 0.4486], ["Ge", 0.1448, 0.3588, 0.4012], ["Ge", 0.3519, 0.1451, 0.3987], ["Ge", 0.131, 0.8767, 0.3994], ["Ge", 0.3746, 0.6266, 0.3999], ["Ge", 0.6309, 0.3638, 0.3992], ["Ge", 0.8781, 0.1238, 0.4008], ["Ge", 0.6221, 0.8751, 0.3976], ["Ge", 0.865, 0.6339, 0.3967], ["Ge", 0.0038, 0.2505, 0.3557], ["Ge", 0.25, 0.0043, 0.3538], ["Ge", 0.0025, 0.7522, 0.3547], ["Ge", 0.2494, 0.4985, 0.3552], ["Ge", 0.4968, 0.2457, 0.3546], ["Ge", 0.7502, 0.0016, 0.3552], ["Ge", 0.5012, 0.7467, 0.3542], ["Ge", 0.7473, 0.4982, 0.3543], ["Ge", 0.125, 0.125, 0.3095], ["Ge", 0.375, 0.375, 0.3095], ["Ge", 0.125, 0.625, 0.3095], ["Ge", 0.375, 0.875, 0.3095], ["Ge", 0.625, 0.125, 0.3095], ["Ge", 0.875, 0.375, 0.3095], ["Ge", 0.625, 0.625, 0.3095], ["Ge", 0.875, 0.875, 0.3095], ["Ge", 0.0, 0.0, 0.2653], ["Ge", 0.25, 0.25, 0.2653], ["Ge", 0.0, 0.5, 0.2653], ["Ge", 0.25, 0.75, 0.2653], ["Ge", 0.5, 0.0, 0.2653], ["Ge", 0.75, 0.25, 0.2653], ["Ge", 0.5, 0.5, 0.2653], ["Ge", 0.75, 0.75, 0.2653], ["Ge", 0.125, 0.375, 0.2211], ["Ge", 0.375, 0.125, 0.2211], ["Ge", 0.125, 0.875, 0.2211], ["Ge", 0.375, 0.625, 0.2211], ["Ge", 0.625, 0.375, 0.2211], ["Ge", 0.875, 0.125, 0.2211], ["Ge", 0.625, 0.875, 0.2211], ["Ge", 0.875, 0.625, 0.2211], ["Ge", 0.0, 0.25, 0.1769], ["Ge", 0.25, 0.0, 0.1769], ["Ge", 0.0, 0.75, 0.1769], ["Ge", 0.25, 0.5, 0.1769], ["Ge", 0.5, 0.25, 0.1769], ["Ge", 0.75, 0.0, 0.1769], ["Ge", 0.5, 0.75, 0.1769], ["Ge", 0.75, 0.5, 0.1769], ["Ge", 0.125, 0.125, 0.1326], ["Ge", 0.375, 0.375, 0.1326], ["Ge", 0.125, 0.625, 0.1326], ["Ge", 0.375, 0.875, 0.1326], ["Ge", 0.625, 0.125, 0.1326], ["Ge", 0.875, 0.375, 0.1326], ["Ge", 0.625, 0.625, 0.1326], ["Ge", 0.875, 0.875, 0.1326], ["Ge", 0.0021, 0.0033, 0.0885], ["Ge", 0.246, 0.2514, 0.0879], ["Ge", 0.0026, 0.5006, 0.087], ["Ge", 0.2505, 0.7462, 0.0876], ["Ge", 0.5042, 0.9992, 0.0868], ["Ge", 0.7487, 0.245, 0.09], ["Ge", 0.4875, 0.5088, 0.0865], ["Ge", 0.7496, 0.7517, 0.0875], ["Ge", 0.1239, 0.3731, 0.0412], ["Ge", 0.3681, 0.1216, 0.0453], ["Ge", 0.1239, 0.872, 0.045], ["Ge", 0.3782, 0.6411, 0.0368], ["Ge", 0.6277, 0.3813, 0.0509], ["Ge", 0.874, 0.1275, 0.0454], ["Ge", 0.6249, 0.8716, 0.0413], ["Ge", 0.8813, 0.6329, 0.0436], ["Ge", 0.9706, 0.2689, 0.9998], ["Ge", 0.2677, 0.9713, 0.9999], ["Ge", 0.9849, 0.7778, 0.9977], ["Ge", 0.2681, 0.4789, 0.9969], ["Ge", 0.4414, 0.2355, 0.9862], ["Ge", 0.7735, 0.9863, 0.0001], ["Ge", 0.5008, 0.7731, 0.9879], ["Ge", 0.7618, 0.4888, 0.0061], ["O", 0.58, 0.1944, 0.8087], ["O", 0.3604, 0.8614, 0.571], ["O", 0.0972, 0.3637, 0.5225], ["O", 0.6088, 0.7301, 0.8746], ["O", 0.0473, 0.7996, 0.5506], ["O", 0.3403, 0.2897, 0.7858], ["O", 0.5351, 0.9314, 0.8311], ["O", 0.9957, 0.1868, 0.9561], ["O", 0.9946, 0.9614, 0.7751], ["O", 0.7597, 0.9843, 0.5376], ["O", 0.61, 0.7416, 0.7822], ["Sc", 0.5987, 0.4719, 0.6685], ["Sc", 0.1503, 0.9731, 0.7487], ["O", 0.816, 0.7767, 0.7431], ["O", 0.7466, 0.5542, 0.6428], ["Sc", 0.3971, 0.6697, 0.596], ["O", 0.5574, 0.3042, 0.6368], ["Sc", 0.5611, 0.3241, 0.7567], ["O", 0.8738, 0.8784, 0.9816], ["Si", 0.428, 0.3557, 0.5209], ["O", 0.4278, 0.855, 0.8994], ["O", 0.9677, 0.3579, 0.8922], ["O", 0.5062, 0.248, 0.5387], ["Sc", 0.0922, 0.4947, 0.8948], ["O", 0.2263, 0.6146, 0.5739], ["Sc", 0.182, 0.2538, 0.7584], ["O", 0.2268, 0.9958, 0.9488], ["Sc", 0.6037, 0.9335, 0.6736], ["Sc", 0.9035, 0.8954, 0.5244], ["O", 0.3731, 0.1952, 0.9397], ["O", 0.6649, 0.315, 0.7039], ["O", 0.8177, 0.7916, 0.586], ["Sc", 0.8237, 0.4379, 0.9164], ["Sc", 0.634, 0.1184, 0.521], ["O", 0.6177, 0.9175, 0.7358], ["O", 0.386, 0.8877, 0.461], ["O", 0.4426, 0.5606, 0.6419], ["O", 0.0204, 0.2521, 0.7776], ["O", 0.7495, 0.2625, 0.9123], ["O", 0.4405, 0.5072, 0.8996], ["Si", 0.1756, 0.0293, 0.8479], ["Sc", 0.1897, 0.4227, 0.5757], ["O", 0.9985, 0.5333, 0.5714], ["O", 0.3353, 0.3136, 0.6603], ["O", 0.1815, 0.0839, 0.8002], ["O", 0.2497, 0.5561, 0.7871], ["O", 0.1314, 0.9181, 0.6886], ["Si", 0.7035, 0.84, 0.7655], ["O", 0.6986, 0.534, 0.9588], ["Si", 0.596, 0.2178, 0.675], ["O", 0.0573, 0.1389, 0.6681], ["Sc", 0.6347, 0.592, 0.5187], ["O", 0.5362, 0.9815, 0.5456], ["Sc", 0.6529, 0.8491, 0.5579], ["Sc", 0.6728, 0.0554, 0.8359], ["O", 0.4335, 0.7242, 0.7249], ["O", 0.224, 0.7143, 0.488], ["O", 0.9447, 0.9437, 0.6379], ["Sc", 0.9312, 0.8008, 0.7946], ["O", 0.5768, 0.0768, 0.4659], ["O", 0.2532, 0.7594, 0.6331], ["Sc", 0.2913, 0.7936, 0.6966], ["O", 0.5842, 0.0958, 0.8969], ["Si", 0.3916, 0.0795, 0.7211], ["Sc", 0.6056, 0.3709, 0.8433], ["Sc", 0.1087, 0.6524, 0.5271], ["O", 0.412, 0.9098, 0.9846], ["O", 0.1984, 0.6295, 0.6955], ["Si", 0.4969, 0.814, 0.8582], ["Sc", 0.164, 0.2795, 0.657], ["Sc", 0.8155, 0.6538, 0.6945], ["O", 0.2676, 0.8478, 0.7592], ["O", 0.5513, 0.6843, 0.5602], ["O", 0.0095, 0.0092, 0.4952], ["O", 0.1499, 0.9995, 0.6108], ["O", 0.7552, 0.821, 0.6636], ["Sc", 0.574, 0.5918, 0.9146], ["Sc", 0.2219, 0.7207, 0.8137], ["Si", 0.0723, 0.0054, 0.6529], ["Sc", 0.9299, 0.1904, 0.8981], ["O", 0.0003, 0.5634, 0.4854], ["O", 0.9467, 0.7041, 0.6431], ["Sc", 0.0596, 0.7805, 0.8919], ["Si", 0.6636, 0.1616, 0.932], ["O", 0.1445, 0.6491, 0.8667], ["Sc", 0.323, 0.4717, 0.6849], ["Sc", 0.5248, 0.6031, 0.7562], ["O", 0.4117, 0.0813, 0.6068], ["Sc", 0.8073, 0.5025, 0.7682], ["O", 0.4006, 0.3894, 0.9843], ["O", 0.0603, 0.7426, 0.953], ["O", 0.6933, 0.4988, 0.8773], ["O", 0.3714, 0.4132, 0.5631], ["Sc", 0.3974, 0.256, 0.6044], ["Si", 0.8679, 0.8272, 0.6331], ["Sc", 0.4541, 0.8636, 0.7709], ["Si", 0.454, 0.9613, 0.5865], ["O", 0.2052, 0.469, 0.9465], ["Sc", 0.3841, 0.013, 0.9191], ["O", 0.9151, 0.8003, 0.8588], ["O", 0.4755, 0.457, 0.7184], ["O", 0.6271, 0.6145, 0.4547], ["O", 0.1611, 0.8865, 0.8503], ["Sc", 0.3425, 0.3663, 0.9109], ["O", 0.1785, 0.3912, 0.7184], ["O", 0.8296, 0.1292, 0.846], ["O", 0.2129, 0.2628, 0.5966], ["O", 0.8792, 0.8574, 0.459], ["O", 0.0578, 0.0943, 0.8657], ["O", 0.9167, 0.5825, 0.9011], ["O", 0.4401, 0.3062, 0.8604], ["O", 0.2544, 0.1236, 0.7194], ["O", 0.887, 0.3862, 0.4582], ["Sc", 0.4074, 0.1604, 0.822], ["Sc", 0.1927, 0.8616, 0.5831], ["Sc", 0.1258, 0.6301, 0.6366], ["O", 0.6824, 0.5647, 0.7244], ["O", 0.7076, 0.3755, 0.7899], ["O", 0.8711, 0.3902, 0.9826], ["O", 0.4884, 0.1845, 0.7098], ["O", 0.5059, 0.4598, 0.4954], ["O", 0.3219, 0.3181, 0.4898], ["O", 0.9327, 0.5483, 0.7253], ["O", 0.4057, 0.7515, 0.824], ["O", 0.0745, 0.7104, 0.7777], ["Sc", 0.9263, 0.4375, 0.523], ["O", 0.7297, 0.7519, 0.5048], ["Sc", 0.9675, 0.1135, 0.8063], ["O", 0.2207, 0.4015, 0.8671], ["O", 0.7611, 0.9192, 0.8022], ["Sc", 0.3394, 0.4367, 0.8217], ["O", 0.7757, 0.5165, 0.5442], ["O", 0.5087, 0.4694, 0.8019], ["Sc", 0.8421, 0.6006, 0.5946], ["O", 0.4156, 0.959, 0.6941], ["O", 0.1559, 0.4603, 0.637], ["O", 0.7484, 0.059, 0.9519], ["O", 0.6529, 0.0945, 0.6625], ["Sc", 0.7984, 0.6667, 0.8641], ["O", 0.3038, 0.0699, 0.8662], ["O", 0.4159, 0.0454, 0.7696], ["O", 0.5932, 0.2225, 0.9722], ["O", 0.7529, 0.2406, 0.499], ["O", 0.548, 0.8821, 0.615], ["Sc", 0.1094, 0.5604, 0.7441], ["O", 0.8417, 0.6238, 0.8087]]}, "definitions": "The barrier for holes is the channel's valence edge less the insulator's, and that for electrons is the insulator's conduction edge less the channel's. By our own rule, the glass's valence edge passes over one filled level for every 20 anions, which in oxides usually puts it 0.2 to 0.7 eV under the highest, and with nitrogen can put it further. Its conduction edge passes over up to as many empty levels that are spread over fewer than ten atoms.", "run_times": ["r²SCAN and HSE06 on the channel's crystal in our DFT code (8 atoms): 44 s on 16 vCPUs (Intel Xeon).", "melt, quench and vibrations of the glass with PET-MAD, 6 runs (104 atoms): 2,207 to 3,698 s each on 4 vCPUs (AMD EPYC).", "r²SCAN relaxation of the glass in our DFT code, 6 runs (104 atoms): 106 to 353 s each on 16 vCPUs (AMD EPYC, Intel Xeon).", "levels of the glass in our DFT code, once with HSE06 and twice with dielectric-dependent PBE0, 6 runs (104 atoms): 241 to 476 s each on 16 vCPUs (AMD EPYC, Intel Xeon).", "melt and quench of the insulator on the channel with PET-MAD, 10 runs (234 atoms): 721 to 1,499 s each on 16 vCPUs (AMD EPYC, Intel Xeon).", "r²SCAN relaxation of the stack in our DFT code, 10 runs (234 atoms): 256 to 533 s each on 16 vCPUs (AMD EPYC, Intel Xeon)."]}